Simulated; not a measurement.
{"property": "adsorption energy", "adsorbate": "InMe3", "adsorbate_name": "trimethylindium", "adsorbate_formula": "C3H9In", "surface": "bare Cu(111)", "series": ["Adsorption of compounds of In on bare Cu(111), changing the ligands", "Adsorption of the compounds MMe3 on bare Cu(111), changing the central atom M", "Adsorption of InMe3 on the close-packed faces of bare metals, changing the metal", "Adsorption of InMe3 on bare Cu, changing the face", "Adsorption of InMe3 on the metals, nitrides and oxides that meet in selective deposition, changing the surface"], "definition": "The energy of the slab with one adsorbate, less those of the relaxed clean slab and the free adsorbate, so that a negative one means binding. It has no zero-point, thermal or spin–orbit term.", "method": "Plane-wave PAW DFT, with a dipole correction and Gaussian smearing of 0.2 eV, extrapolated to none. r²SCAN+rVV10 relaxed the slabs at a cutoff of 570 eV with a shifted 2×2 mesh, and their energies are single points with a shifted 4×4 mesh. rev-vdW-DF2 and vdW-DF2 each relaxed the lowest structure and its references again, with no search of its own (so a looser form may be lower in it) and with the slab scaled to its own lattice, at 510 eV (570 for vdW-DF2). The free adsorbate is in a box, at Γ with 0.01 eV of smearing, relaxed from a conformer that the learned potential OrbMol chose. The DFT code's cutoffs are the middle of a smooth edge, and its single points have its search for lower electronic states. The slab's runs have no spin.", "slab": "The slab was cut from the bulk crystal, with 4 atomic layers. The lowest 2 are held at the bulk's places. Its cell has 64 Cu, and one adsorbate on one side, which is 1.14 per nm².", "search": "The learned potential PET-MAD with D3 and another learned potential proposed poses from 240 starts and 48 further moves. DFT took a few steps in 12 trials, and went on to relax 5. The search was for the whole molecule, and didn't look for its reactions, whose products may lie much lower. Starts were put in contact, so a barrier may lie between the gas and a structure here.", "known_errors": "Against 16 measured energies of NH₃ and small organic molecules on Cu, Ag, Au and Pt, r²SCAN+rVV10 failed our check. It missed them by 0.22 eV on average (31% of their mean), always binding too strongly, and changes between like cases by 0.22 eV (42%). The other methods' errors in the energies were 11% in rev-vdW-DF2, 34% in vdW-DF2 and 55% in RPBE (4 cases). None of those adsorbates had In. Against the RPA on its own structures, on Cu, Ru, Mo and TiN, r²SCAN+rVV10 bound molecules more strongly by 0.42 eV on average (44%, in 38 cases), and atoms and radicals by 0.45 eV (12%, in 17). rev-vdW-DF2 did so by 21% and 13%. In 70 random cases, two searches that were at least as thorough as this one differed by over 0.05 eV in five (by up to 1.2 eV, or about 50%), and in a sixth only one of them found a minimum with the molecule whole. So a lower structure is missed in a few per cent or more. In 25 cases, 1.3 to 2 times the area moved the energy by 0.02 eV on average (1%), and 0.19 at most. On ten metallic faces two more held layers moved CO's and O's energies by 0.06 eV on average (2%), and by 0.13 at most.", "adsorption_energy_eV": {"r²SCAN+rVV10": -1.14, "rev-vdW-DF2": -0.83, "vdW-DF2": -0.55}, "agreement": "The 3 functionals agree on the sign. They span 0.59 eV, or 52% of r²SCAN+rVV10's value.", "lower_product_from_another_start": {"about": "So in r²SCAN+rVV10 the whole adsorbate is at best metastable. The barrier to this wasn't calculated and may be high, and other products may lie lower.", "binding": "It is split into CH3In (bonded to the surface's Cu) and 2 × CH3 (bonded to the surface's Cu). Within the adsorbate 2 In–C bonds opened.", "energy_from_the_same_zero_eV": {"r²SCAN+rVV10": -1.96, "rev-vdW-DF2": -1.38, "vdW-DF2": -0.5}}, "log10_of_the_desorption_rate_per_s": {"about": "Only an estimate, which takes the binding energy for the barrier. Its prefactor of 1e16 per second is assumed, and could be off by two or three powers of ten. Each 0.1 eV of error in the energy is about another, and r²SCAN+rVV10 mostly binds too strongly, so the true rate is probably higher, and may lie outside the range. A reaction may come first.", "150 °C": {"r²SCAN+rVV10": 2, "range_over_the_functionals": [2, 9]}, "300 °C": {"r²SCAN+rVV10": 6, "range_over_the_functionals": [6, 11]}}, "in_r²SCAN+rVV10": {"geometry": {"about": "A bond here is a distance within 0.4 Å of the sum of two covalent radii, or 0.3 Å with H.", "binding": "Its In is bonded to 3 Cu of the surface, in a hollow with an atom of the next layer beneath it.", "bonds_to_the_surface": {"adsorbate In (which had bonds to 3 C) to surface Cu": {"ang": [2.81, 2.82, 2.82], "bond_index_ICOBI": [0.19, 0.18, 0.18]}}, "height_of_its_lowest_In_over_the_outermost_Cu_ang": 2.43, "its_most_changed_bonds_free_and_adsorbed_ang": {"In–C": [[2.169, 2.216], [2.169, 2.215], [2.169, 2.207]]}, "angles_free_and_adsorbed_deg": {"at its bonded In": [[119.3, 120.0, 120.7], [113.2, 114.2, 114.3]]}, "largest_move_in_the_slab_but_for_H_ang": {"Cu": 0.03}, "shortest_distance_to_its_periodic_images_ang": 4.54}, "parts_of_the_energy_eV": {"straining_the_slab": 0.01, "straining_the_adsorbate": 0.31, "between_its_periodic_images_without_the_slab": 0.0, "joining_the_two_in_those_shapes": -1.46}, "rVV10's_term_within_the_whole_eV": -0.53, "bader_charges_e": {"net_on_the_adsorbate's_atoms": -0.12, "at_its_closest_bonds_before_and_after": {"adsorbate In (which had bonds to 3 C)": [1.23, 1.08], "surface Cu": [-0.03, -0.03]}}, "dipole_of_the_free_adsorbate_debye": 0.01, "work_function_clean_and_covered_eV": [4.93, 4.74], "d_band_centre_of_the_clean_site_from_the_fermi_level_eV": {"Cu": -2.6}, "structure": {"about": "In Å, from the slab's nearest atom, with z along the outward normal.", "cell_ang": [[10.07, 0.0, 0.0], [-5.035, 8.721, 0.0], [0.0, 0.0, 27.0]], "adsorbate": ["In -1.24 0.72 2.42", "C -1.27 2.87 2.95", "H -2.18 3.39 2.62", "H -0.40 3.43 2.61", "H -1.26 2.86 4.04", "C -3.11 -0.34 2.95", "H -3.09 -0.33 4.05", "H -3.14 -1.38 2.62", "H -4.01 0.18 2.63", "C 0.61 -0.33 3.03", "H 1.51 0.19 2.71", "H 0.57 -0.32 4.12", "H 0.64 -1.37 2.69"], "nearest_atoms_of_the_slab": ["Cu 0.00 0.00 0.00", "Cu -1.27 2.19 0.01", "Cu -2.53 0.00 0.02", "Cu 0.00 4.37 -0.02", "Cu -3.79 -2.18 -0.02", "Cu -2.53 4.37 -0.02", "Cu -5.05 0.00 -0.02", "Cu 1.26 -2.18 -0.02", "Cu 2.52 0.00 -0.02", "Cu -3.79 2.19 -0.02", "Cu -1.26 -2.19 -0.02", "Cu 1.26 2.19 -0.02"]}}, "as_the_other_functionals_relaxed_it": {"rev-vdW-DF2": {"lattice_longer_by_percent": 1.3, "bond_from_its_In_to_Cu_ang": 2.88}, "vdW-DF2": {"lattice_longer_by_percent": 5.4, "binding": "No atom of it is within bonding distance of the surface, and it has no ordinary hydrogen bond.", "distance_from_its_In_to_Cu_ang": 3.45}}, "orbital_levels_from_the_vacuum_eV": {"about": "An empty level within 1.2 eV of the vacuum is left out.", "r²SCAN+rVV10": {"free_adsorbate": {"highest_filled": -6.04, "lowest_empty": -1.29}}}, "runs_below": "They are those on the slab with its adsorbate, and any that ran out of memory. The references' had like inputs, and are left out with their warnings. The first steps were stopped after six on purpose, which the DFT code can call a failure.", "run_times": ["relaxations with a learned potential, and not DFT (77 atoms): 23 s on one shared H100.", "search for poses with the learned potential PET-MAD-S 1.6.0 and D3 (77 atoms): 1,650 s on 16 vCPUs (AMD EPYC).", "r²SCAN+rVV10 first steps from several poses in the DFT code, 4 runs (77 atoms): 418 to 1,041 s each on 8 vCPUs (AMD EPYC, Intel Xeon).", "r²SCAN+rVV10 relaxation, 5 runs (77 atoms): 100 to 1,064 s each on 8 vCPUs (AMD EPYC).", "r²SCAN+rVV10 single point, 2 runs (77 atoms): 257 to 675 s each on 16 vCPUs (AMD EPYC).", "rev-vdW-DF2 relaxation, 2 runs (77 atoms): 331 to 661 s each on 8 vCPUs (AMD EPYC).", "rev-vdW-DF2 single point, 2 runs (77 atoms): 74 to 93 s each on 16 vCPUs (AMD EPYC).", "vdW-DF2 relaxation, 2 runs (77 atoms): 451 to 1,199 s each on 8 vCPUs (AMD EPYC).", "vdW-DF2 single point, 2 runs (77 atoms): 103 to 107 s each on 16 vCPUs (AMD EPYC)."]}